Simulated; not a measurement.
{"formula": "MnAlCrO4", "space_group": "Imma", "property": "effective masses", "method": {"name": "r²SCAN+U without spin–orbit coupling or phonons, as the bare bands' conductivity masses, averaged over each edge's carriers at 300 K", "program": "The DFT code and BoltzTraP2 26.3.1", "known_error": "We have no test on magnets, whose masses depend strongly on the functional and the U."}, "notes": ["A carrier's mass is the harmonic mean over directions.", "The distance to the next band is the least at one k-point, among the states within 0.1 eV of the edge.", "A density-of-states mass is that of one band with both spins which would hold as many carriers.", "The moments are held in their order, which a real crystal may have lost at 300 K. Another order, even of nearly the same energy, can halve or double a heavy mass.", "These masses can depend strongly on the U, and with the same U two codes differed by a quarter in one of our tests. Real carriers in such a crystal may hop as small polarons, which are left out.", "Coordinates of k are in the reciprocal axes of the conventional cell.", "The remaining notes are on the crystal's structure and ground state.", "A non-collinear magnetic order, of which none was calculated, may be lower.", "In our tests on oxides, the gap in r²SCAN with a U missed measured ones by 0.5 eV on average, and was about as often too wide as too narrow.", "r²SCAN+U can choose the wrong magnetic order, or give one to a crystal that really has none."], "caution": "The crystal's structure or ground state is in some doubt; see the notes after the results.", "structure": {"cell": {"a": 5.796, "b": 5.972, "c": 8.33}, "sites": [["Mn", "4e", 0, 0.25, 0.6295], ["Al", "4c", 0.25, 0.25, 0.25], ["Cr", "4a", 0, 0, 0], ["O", "8h", 0, 0.0374, 0.2394], ["O", "8i", 0.2263, 0.25, 0.0211]], "relaxed_in": "r²SCAN+U (U = 1.7 eV on Mn and 1 eV on Cr)", "starting_structure": "a guess, made by putting other elements into another crystal's structure, and relaxing or resizing it with learned potentials"}, "values": {"electron_mass_mₑ": 1.1, "electron_masses_by_direction_mₑ": {"along c": 0.91, "along b": 1.1, "along a": 1.5}, "electron_density_of_states_mass_mₑ": 0.68, "effective_density_of_conduction_states_at_300_K_per_cm3": 1.4e+19, "conduction_bottom_at": "zone-boundary point k = (0, 0, 1)", "distance_to_the_next_conduction_band_of_its_spin_eV": 0.28, "distance_to_the_conduction_bottom_of_the_other_spin_eV": 0.48, "hole_mass_mₑ": 1.4, "hole_masses_by_direction_mₑ": {"along a": 0.8, "along c": 1.6, "along b": 5.6}, "hole_density_of_states_mass_mₑ": 1.3, "effective_density_of_valence_states_at_300_K_per_cm3": 3.7e+19, "valence_top_at": "Γ", "distance_to_the_next_valence_band_of_its_spin_eV": 0.02, "distance_to_the_valence_top_of_the_other_spin_eV": 0.56}, "ground_state": {"method": "r²SCAN+U", "program": "dft", "energy_above_hull_meV_per_atom": 0, "magnetic_order": "ferrimagnetic", "kind_of_order_is_decided_in_this_method": false}, "notes_on_the_results": {"notes": ["The remaining notes are on the crystal's structure and ground state.", "The magnetic order is undecided, since the lowest states are too close to rank with confidence.", "The gap depends on the order: in r²SCAN+U and on the same k-points, another state, with opposed spins and no net moment, has a gap that is 0.34 eV wider."]}, "run_times": {"this_property": ["r²SCAN+U single point with band energies, 6 runs (14 atoms, 300 k-points, spin-polarised): from 12 s (bands at 19 k-points) to 34 s (bands at 251 k-points) on 16 vCPUs (AMD EPYC), summing to 2.2 min.", "BoltzTraP2, band interpolation and Boltzmann transport (14 atoms, 6 bands, 579 irreducible k-points): 26 s on 4 vCPUs (AMD EPYC).", "Together these used 37 vCPU-minutes."]}}